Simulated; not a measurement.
{"formula": "MgZn3Se4", "space_group": "I-42m", "property": "point defect", "of": {"defect": "Li on Mg's site"}, "method": {"name": "DD-RSH-CAM supercell at one k-point, with the atoms held where r²SCAN left them after a search in PBEsol, and corrected for its size", "program": "VASP 6.6.1, with our DFT code for the band gap and the permittivities, and pydefect 0.10.1 for the correction", "known_error": "Four deep acceptors' levels were 0.4 to 1.2 eV deeper than measured."}, "notes": ["Charges from +1 to −1 were calculated, in a supercell of 48 atoms whose images lie 10.7 Å apart. There, at one mean-value k-point, away from Γ, VASP relaxed eight defect structures with PBEsol, and then, with r²SCAN, the best at each charge that the defect held. A relaxation stops, often at its first step in the second functional, once it is predicted to gain under 4 meV more in the first or 8 meV in the second, and that gain is counted. One that runs out of steps may have up to 50 meV left. The size correction (after Kumagai and Oba) uses a static permittivity of 8.7.", "This Li has no valence electron left to give once the defect's charge is −1, so at +1 the further holes are on the host's atoms, some of which may have formed a new bond. Only the nearest neighbours are listed, so longer bonds may be left out.", "The remaining notes are on the crystal's structure and ground state.", "The gap in r²SCAN is typically 20 to 30% too narrow, by our tests."], "caution": "Some of these results are doubtful; see the notes after them.", "values": {"host_band_gap_eV": 3.38, "stable_charges": [1, -1], "further_charges_may_be_stable": true, "transition_levels": [{"charges": "+1/-1", "above_valence_band_eV": 0.58, "below_conduction_band_eV": 2.8}]}, "structure": {"cell": {"a": 5.739, "c": 11.464}, "sites": [["Mg", "2a", 0, 0, 0], ["Zn", "2b", 0, 0, 0.5], ["Zn", "4d", 0, 0.5, 0.25], ["Se", "8i", 0.2422, 0.2422, 0.3718]], "relaxed_in": "r²SCAN", "starting_structure": "a calculated one from the Alexandria database"}, "ground_state": {"method": "r²SCAN", "program": "our DFT code", "energy_above_hull_meV_per_atom": 11, "magnetic_order": "none"}, "notes_on_the_results": {"notes": ["VASP then ran DD-RSH-CAM on three of the defect's structures and on the perfect cell, with the atoms held. Those are the states that were stable in r²SCAN or might become so, and the hybrid hasn't tested any other charge. The valence-band top is the perfect cell's highest level, moved by r²SCAN's step from its k-point to the true top, and the gap of 3.4 eV is DD-RSH-CAM's by our DFT code. DD-RSH-CAM's share of exact exchange falls from 100% at short range to 17% at long range, which is the inverse of the crystal's electronic permittivity, and is half way between at 0.4 Å.", "As the Fermi level rises through the gap, the defect's charge goes from +1 to −1. (+1/−1) lies 0.58 eV above the valence-band top and 2.80 eV below the conduction-band bottom. It takes more than one electron at once (negative U), and there the charge 0 lies 0.19 eV higher.", "Counting from the valence-band top, the study from r²SCAN's energies, in HSE06's gap of 2.7 eV, has (0/−1) at 0.39 eV. That puts (0/−1) 2.29 eV below HSE06's conduction-band bottom. That study's energy at a charge of 0 isn't plain r²SCAN's, whose self-interaction tends to spread a carrier. The trapped hole's energy is taken from its orbital, as calculated in the same structure without that carrier.", "At a charge of −1, it has 4 Se at 2.49 Å, where Mg had 4 Se at 2.56 Å. At a charge of +1, it has 4 Se at 2.39 to 2.54 Å, where Mg had 4 Se at 2.56 Å, and lies 0.5 Å off the site, and 2 Se atoms have moved 0.9 Å off their sites.", "With self-interaction taken out, the study in r²SCAN traps a hole 0.39 eV from the valence-band top, at a charge of 0. Methods can differ by half an eV or more on such a carrier, even on one structure.", "No starting structure put a second hole into the first one's distortion, so a state with two may lie lower than any here, which would deepen its level or add one."]}, "run_times": {"this_property": ["Our DFT code, r²SCAN DFPT permittivity and Born charges with their ground state (8 atoms, 75 k-points, further k-points of its own for the field's response): 36 s on 4 vCPUs (AMD EPYC 9R45).", "Our DFT code, RPA@r²SCAN dielectric matrix at one q-point with its ground state (8 atoms, 4 k-points, 788 empty bands, 150 eV screening cutoff): 10 s on 16 vCPUs (AMD EPYC).", "Our DFT code, DD-RSH-CAM single point (8 atoms, 75 k-points): 35 s on 16 vCPUs (Intel Xeon).", "Our DFT code, DD-RSH-CAM's screened stand-in single point with band energies (8 atoms, 75 k-points, bands at 1 k-point): 54 s on 16 vCPUs (AMD EPYC).", "Our DFT code, r²SCAN single point (8 atoms, 75 k-points): 8 s on 4 vCPUs (Intel Xeon 6975P-C).", "Our DFT code, HSE06 single point with band energies (8 atoms, 75 k-points, bands at 1 k-point): 45 s on 16 vCPUs (Intel Xeon).", "Our DFT code, r²SCAN single point with band energies (8 atoms, 5×5×5 k-mesh, bands at 4 k-points): 6 s on 4 vCPUs (Intel Xeon 6975P-C).", "Our DFT code, r²SCAN DFPT Γ-point phonons, permittivity and Born charges with their ground state (8 atoms, 75 k-points, further k-points of its own for the field's response): 2.3 min on 4 vCPUs (Intel Xeon Platinum 8488C).", "pydefect, finite-size charge corrections, 12 runs: 2 to 3 s each on 4 vCPUs, summing to 25 s.", "Its runs, timed or not, include those on the perfect crystal, and the semilocal search for the defect's structures."]}}